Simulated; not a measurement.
{"formula": "Cs2LiGaAs2", "space_group": "Ibam", "property": "refractive index and optical absorption", "method": {"name": "r²SCAN+rVV10 by independent particles, moved to HSE06's gap, without excitons, local fields, phonons or spin–orbit coupling", "program": "dft", "known_error": "In our tests on 54 crystals with direct gaps over 1.2 eV, it missed the refractive index measured below the gap by 3% on average, while Abbe numbers were about a quarter too high, and absorption near the edge was often only half the measured."}, "notes": ["The onsets share the error of HSE06's gap. In our tests on 150 semiconductors to which it gave 1 to 4 eV, HSE06 missed the measured gap by 0.3 eV on average, and was up to about 1 eV too narrow in ionic ones.", "The remaining notes are on the crystal's structure and ground state.", "The gap in r²SCAN+rVV10 is typically 20 to 30% too narrow, by our tests."], "caution": "Some of these results are doubtful; see the notes after them.", "values": {"refractive_index_at_long_wavelengths": 2.69, "electronic_permittivity": 7.26, "refractive_index_at_589_nm": 3.19, "refractive_index_at_589_nm_by_polarisation": {"along a": 3.21, "along b": 2.94, "along c": 3.4}, "birefringence_at_long_wavelengths": 0.213, "birefringence_at_589_nm": 0.467, "abbe_number": null, "onset_of_direct_absorption_at_1_per_μm_eV": 2.09, "onset_above_band_gap_eV": 0.3, "onset_of_direct_absorption_at_10_per_μm_eV": 2.56, "direct_absorption_at_589_nm_per_μm": 1.3, "efficiency_of_an_ideal_solar_cell_0.5_μm_thick_by_direct_absorption_percent": 18.0}, "structure": {"cell": {"a": 6.477, "b": 16.477, "c": 6.437}, "sites": [["Cs", "8j", 0.2302, 0.1734, 0], ["Li", "4a", 0, 0, 0.25], ["Ga", "4b", 0.5, 0, 0.25], ["As", "8j", 0.2219, 0.4192, 0]], "relaxed_in": "r²SCAN+rVV10", "starting_structure": "a calculated one, made by putting other elements into a structure from the Materials Project or the Crystallography Open Database and relaxing it with the learned potential PET-OMat"}, "ground_state": {"method": "r²SCAN+rVV10", "program": "dft", "energy_above_hull_meV_per_atom": 0, "magnetic_order": "none"}, "notes_on_the_results": {"notes": ["Every transition is moved up by 0.38 eV, which makes the least direct gap 1.85 eV, as in HSE06. The band gap in HSE06 is 1.79 eV, and without phonons nothing is absorbed between the two.", "The transition across r²SCAN+rVV10's least direct gap, at Γ, is forbidden or nearly so: its Kane energy 2|p|²/m is under 0.01 eV. The first transition at that point whose mean Kane energy is 1 eV or more lies 0.39 eV higher.", "Some polarisation reaches 1 per μm at 2.07 eV, and at 2.38 eV all of them do, a spread of 0.32 eV. By axis, it is first reached at 2.09 eV along a, 2.38 eV along b and 2.07 eV along c.", "Up to 9 eV, the mean ε₂, smoothed by 0.1 eV, has peaks of 11 at 3.9 eV and 13 at 4.7 eV.", "Light of 589 nm lies above the direct gap, so the index there is the real part of a complex one, which we haven't tested and which can change fast with the wavelength. The mean index rises by 0.3329 from 656 to 486 nm, for an Abbe number of 6.6, which doesn't count, since the crystal absorbs at or near those wavelengths.", "Sunlight (AM1.5G) offers 19.9 mA/cm² above the band gap of 1.79 eV, of which a film 500 nm thick on a mirror, with no reflection at its front, absorbs 13.2 by direct transitions. With only the radiative loss of a perfect absorber with that gap, a film's efficiency would be 18.0%.", "Spin–orbit coupling, which is left out, narrows the band gap by 0.05 eV, and may move the onsets by as much."]}, "run_times": {"this_property": ["HSE06 single point with band energies (12 atoms, 64 k-points, bands at 7 k-points): 18 s on 16 vCPUs (AMD EPYC).", "r²SCAN+rVV10 single point with independent-particle optics (12 atoms, 72 k-points, 36-point k-mesh for the optics, 125 bands, k·p interpolation between the k-points): 40 s on 4 vCPUs (AMD EPYC).", "r²SCAN+rVV10 single point with independent-particle optics (12 atoms, 72 k-points, 1 k-point for the optics, 20 empty bands): 22 s on 4 vCPUs (AMD EPYC).", "Together these used 8.9 vCPU-minutes."]}}